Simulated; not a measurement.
{"formula": "Y2NiGeO6", "space_group": "P2_1/c", "property": "band gap and magnetic moments under pressure", "method": {"name": "r²SCAN+U (U = 2.4 eV on Ni), from cells of slightly less and more volume with the shape and atoms relaxed, at 0 K", "program": "dft", "known_error": "In our tests of r²SCAN on nine mostly stiff crystals without moments, the gap's dE/d ln V was on average 1.0 eV from the measured one and its dE/dP 7 meV per GPa, though a soft crystal's error per GPa can be many times that, and those tests say nothing of a magnet's slopes."}, "notes": ["The remaining notes are on the crystal's structure and ground state.", "In our tests on oxides of divalent Mn or Ni, the gap in r²SCAN with a U was mostly too narrow, by up to 1.8 eV.", "r²SCAN+U can choose the wrong magnetic order, or give one to a crystal that really has none."], "caution": "Some of these results are doubtful; see the notes after them.", "values": {"gap_slope_with_pressure_meV_per_GPa": null, "gap_slope_with_log_volume_eV": null, "least_direct_gap_slope_with_log_volume_eV": -1.62, "log_moment_slope_with_log_volume": 0.0, "hydrostatic_bulk_modulus_GPa": 193}, "structure": {"cell": {"a": 5.244, "b": 5.552, "c": 9.119, "beta": 124.53}, "sites": [["Y", "4e", 0.2302, 0.0696, 0.7492], ["Ni", "2a", 0, 0, 0], ["Ge", "2d", 0.5, 0, 0.5], ["O", "4e", 0.1539, 0.1842, 0.4486], ["O", "4e", 0.262, 0.7097, 0.4423], ["O", "4e", 0.3683, 0.0366, 0.2607]], "relaxed_in": "r²SCAN+U (U = 2.4 eV on Ni)", "starting_structure": "a calculated one from the Open Quantum Materials Database"}, "ground_state": {"method": "r²SCAN+U", "program": "dft", "energy_above_hull_meV_per_atom": 0, "band_gap_eV": 3.83, "magnetic_order": "antiferromagnetic"}, "notes_on_the_results": {"notes": ["With 2% less and more volume (steps of 0.02 in ln V), and the shape and atoms relaxed, in the same magnetic order, the pressure changes by +4.04 and −3.69 GPa, which is a bulk modulus of 193 GPa. Each 1% of volume changes a by 0.34%, b by 0.30% and c by 0.37%, and the angles too.", "The r²SCAN+U gap changes by +32 meV when squeezed and by −40 meV when stretched. Those make no single slope. The squeezed side alone gives a dE/d ln V of −1.59 eV and the stretched side −2.02, and neither counts as a result.", "The least direct gap changes by +29 meV when squeezed and by −36 meV when stretched, so its dE/d ln V is −1.62 eV and its dE/dP is 8.4 meV per GPa.", "The integral of the spin density's size, which is 0.20 μB per atom, changes by 0.00% when squeezed and by 0.00% when stretched, so d ln m/d ln V is 0.00."]}, "run_times": {"this_property": ["r²SCAN+U relaxation in a fixed cell, 11 runs (40 atoms, 96 k-points, spin-polarised): from 88 s (2 steps) to 3.2 min (4 steps) on 16 vCPUs (AMD EPYC), summing to 26 min.", "r²SCAN+U single point with band energies, 3 runs (40 atoms, 96 k-points, bands at 44 k-points, spin-polarised): 80 to 88 s each on 16 vCPUs (AMD EPYC), summing to 4.2 min.", "Together these used 8.1 vCPU-hours."]}}